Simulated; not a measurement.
{"formula": "Ba2Sc2Sb2S", "space_group": "I4/mmm", "property": "Bader charges", "method": {"name": "r²SCAN+rVV10, with Bader's analysis of the density", "program": "our DFT code", "known_error": "In our tests on over 100 crystals, our DFT code's and VASP's mean charges of an element differed by 0.01 e in the median, and by about 0.3 e at most, in perchlorates, where our DFT code's match a calculation with all the electrons."}, "notes": ["A Bader charge is not an oxidation state: in a salt it's usually smaller, and in an alloy it also counts how the atoms share the space.", "Our own script averages the atoms' charges, and gives any maximum of the density on a bond between two like atoms of a non-metal or metalloid to those atoms.", "Electrons between the atoms, as in an electride, count as an atom's unless the density has a maximum there.", "The values leave out spin–orbit coupling."], "caution": "The crystal's structure or ground state is in some doubt; see the notes after the results.", "structure": {"cell": {"a": 4.903, "c": 17.602}, "sites": [["Ba", "4e", 0, 0, 0.1748], ["Sc", "4c", 0, 0.5, 0], ["Sb", "4e", 0, 0, 0.3846], ["S", "2a", 0, 0, 0]], "relaxed_in": "r²SCAN+rVV10", "starting_structure": "a calculated one from the Alexandria database"}, "values": {"mean_charges_e": {"Ba": 1.18, "Sc": 1.53, "Sb": -1.88, "S": -1.66}, "mean_basin_volumes_Å3": {"Ba": 31.8, "Sc": 12.5, "Sb": 49.2, "S": 24.6}}, "ground_state": {"method": "r²SCAN+rVV10", "program": "our DFT code", "energy_above_hull_meV_per_atom": 49, "magnetic_order": "ferromagnetic", "kind_of_order_is_decided_in_this_method": false}, "notes_on_the_results": {"notes": ["The remaining notes are on the crystal's structure and ground state.", "The magnetic order is undecided, since the lowest states are too close to rank with confidence. DFT often gives a metal weak moments that the real one lacks, so this one's may not be real."]}, "run_times": {"this_property": ["Our DFT code, r²SCAN+rVV10 single point with Bader charges (7 atoms, 392 k-points, spin-polarised): 27 s on 16 vCPUs (AMD EPYC)."]}}